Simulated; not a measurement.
{"formula": "Sr2SnSe4", "space_group": "P2_1/m", "property": "Bader charges", "method": {"name": "r²SCAN+rVV10, with Bader's analysis of the density", "program": "our DFT code", "known_error": "In our tests on over 100 crystals, our DFT code's and VASP's mean charges of an element differed by 0.01 e in the median, and by about 0.3 e at most, in perchlorates, where our DFT code's match a calculation with all the electrons."}, "notes": ["A Bader charge is not an oxidation state: in a salt it's usually smaller, and in an alloy it also counts how the atoms share the space.", "Our own script averages the atoms' charges, and gives any maximum of the density on a bond between two like atoms of a non-metal or metalloid to those atoms.", "The values leave out spin–orbit coupling.", "The remaining notes are on the crystal's structure and ground state.", "The gap in r²SCAN+rVV10 is typically 20 to 30% too narrow, by our tests."], "structure": {"cell": {"a": 7.216, "b": 7.162, "c": 8.464, "beta": 107.38}, "sites": [["Sr", "2e", 0.2281, 0.25, 0.0598], ["Sr", "2e", 0.2386, 0.25, 0.5574], ["Sn", "2e", 0.761, 0.25, 0.1914], ["Se", "2e", 0.567, 0.25, 0.8926], ["Se", "2e", 0.5715, 0.25, 0.3945], ["Se", "4f", 0.0048, 0.5129, 0.2543]], "relaxed_in": "r²SCAN+rVV10", "starting_structure": "a calculated one from the Alexandria database"}, "values": {"mean_charges_e": {"Sr": 1.55, "Sn": 1.24, "Se": -1.08}, "mean_basin_volumes_Å3": {"Sr": 20.1, "Sn": 19.4, "Se": 37.3}}, "ground_state": {"method": "r²SCAN+rVV10", "program": "our DFT code", "energy_above_hull_meV_per_atom": 51, "magnetic_order": "none"}, "notes_on_the_results": {"notes": ["The remaining notes are on the crystal's structure and ground state.", "Another structure of this formula, one built by analogy with a form of Sr₂GeSe₄, in space group Ama2, lies 38 meV per atom below the crystal."]}, "run_times": {"this_property": ["Our DFT code, r²SCAN+rVV10 single point with Bader charges (14 atoms, 96 k-points): 17 s on 16 vCPUs (AMD EPYC)."]}}